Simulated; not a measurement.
{"formula": "Mg2PtAg", "space_group": "Fm-3m", "property": "phonon-limited electrical resistivity", "method": {"name": "Harmonic phonons and their coupling to the electrons by linear response in r²SCAN, without spin–orbit coupling, and then the Boltzmann equation, whose result our own script scales to the converged plasma energy", "program": "dft", "known_error": "In our tests it gave 0.35 to 1.6 times the measured resistivities of 37 compounds, and typically 0.85 times."}, "notes": ["The mesh of phonons stands for a supercell 14 Å wide. The electrons' smearing of 0.4 eV, with which the phonons were calculated, can hide a weak charge-density wave. For the sums over the Fermi surface, the phonons and their coupling were interpolated onto a much denser mesh.", "The wire is a square one along an edge of the cubic cell, whose walls scatter every electron diffusely. Wires in other directions may differ: in our two tests on cubic metals, they gave up to 7% more in NiAl, and about twice as much in ReO₃.", "Spin–orbit coupling is left out, which may matter with Pt.", "In our tests on 20 superconductors, λ in r²SCAN was typically 1.5 times the value inferred from experiment."], "caution": "Some of these results are doubtful; see the notes after them.", "values": {"resistivity_300K_microohm_cm": 4.7, "resistivity_rise_300K_percent_per_K": 0.35, "resistivity_77K_microohm_cm": 0.93, "resistivity_of_8nm_wire_along_best_of_three_axes_300K_microohm_cm": 16, "current_weighted_mean_free_path_300K_nm": 22, "drude_lifetime_300K_fs": 17, "electronic_thermal_conductivity_by_wiedemann_franz_300K_W_per_m_K": 160, "plasma_energy_eV": 7.8, "root_mean_square_fermi_speed_1e6_m_per_s": 1.13, "states_of_both_spins_at_fermi_level_per_eV_per_atom": 0.3, "electron_phonon_coupling_lambda": 0.25, "transport_electron_phonon_coupling": 0.25, "phonon_energy_below_which_half_of_the_transport_coupling_lies_meV": 9.5, "phonon_energy_below_which_half_of_the_resistivity_at_77K_lies_meV": 8.7}, "structure": {"cell": {"a": 6.425}, "sites": [["Mg", "8c", 0.25, 0.25, 0.25], ["Pt", "4a", 0, 0, 0], ["Ag", "4b", 0.5, 0.5, 0.5]], "relaxed_in": "r²SCAN", "starting_structure": "a calculated one from the Open Quantum Materials Database"}, "ground_state": {"method": "r²SCAN", "program": "dft", "energy_above_hull_meV_per_atom": 0, "magnetic_order": "none"}, "notes_on_the_results": {"notes": ["In μΩ cm, the resistivity is 1207 times the transport coupling, λ_tr, over the square of the plasma energy in eV, times 0.97 for how fully 300 K excites the phonons, and times 0.96 for the rest: the current favours the states that scatter least, and the bands change within kT of the Fermi level. The rise with temperature and the value at 77 K are by Ziman's formula, which at 77 K lay 10 to 80% above the full Boltzmann equation in our tests.", "The mean free path isn't scaled to the converged plasma energy, and its convergence with the mesh for the Fermi surface wasn't checked. With an eighth of the points on the mesh for the Fermi surface, the resistivity comes out 1% higher, and the wire's differs by 1%. The full mesh's density of states is within 3% of the converged one. The phonons' own mesh wasn't refined. The phonons were calculated directly at none of the wavevectors that would double the primitive cell, so an instability there could be missed.", "The remaining notes are on the crystal's structure and ground state.", "Learned potentials relaxed some other structures of this formula and put them higher, and DFT didn't calculate them, so one may still be lower."]}, "run_times": {"this_property": ["r²SCAN single point (4 atoms, 5×5×5 k-mesh): 5 s on 4 vCPUs (Intel Xeon).", "r²SCAN relaxation, 2 runs (4 atoms, 4 steps): 9 s (8×8×8 k-mesh) and 13 s (15×15×15 k-mesh) on 4 vCPUs (Intel Xeon).", "r²SCAN DFPT electron–phonon coupling with its ground state, Boltzmann resistivity and Eliashberg equations (4 atoms, 9×9×9 k-mesh, 3×3×3 q-mesh, 22×22×22 fine k- and q-mesh): 7.7 min on 16 vCPUs (Intel Xeon).", "Together these used 2.1 vCPU-hours."]}}